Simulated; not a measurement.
{"formula": "SrMnOS", "space_group": "Pnma", "property": "Bader charges", "method": {"name": "r²SCAN, with Bader's analysis of the density", "program": "our DFT code", "known_error": "In our tests on over 100 crystals, our DFT code's and VASP's mean charges of an element differed by 0.01 e in the median, and by about 0.3 e at most, in perchlorates, where our DFT code's match a calculation with all the electrons."}, "notes": ["A Bader charge is not an oxidation state: in a salt it's usually smaller, and in an alloy it also counts how the atoms share the space.", "Our own script averages the atoms' charges, and gives any maximum of the density on a bond between two like atoms of a non-metal or metalloid to those atoms.", "The remaining notes are on the crystal's structure and ground state.", "r²SCAN can choose the wrong magnetic order, or give one to a crystal that really has none."], "caution": "The crystal's structure or ground state is in some doubt; see the notes after the results.", "structure": {"cell": {"a": 6.007, "b": 3.962, "c": 13.535}, "sites": [["Sr", "4c", 0.2513, 0.25, 0.0924], ["Mn", "4c", 0.3284, 0.25, 0.8132], ["O", "4c", 0.1601, 0.25, 0.6896], ["S", "4c", 0.2548, 0.25, 0.4156]], "relaxed_in": "r²SCAN", "starting_structure": "a calculated one from the Open Quantum Materials Database"}, "values": {"mean_charges_e": {"Sr": 1.56, "Mn": 1.29, "O": -1.42, "S": -1.42}, "mean_basin_volumes_Å3": {"Sr": 18.3, "Mn": 13.5, "O": 16.7, "S": 32.0}}, "ground_state": {"method": "r²SCAN", "program": "our DFT code", "energy_above_hull_meV_per_atom": 4, "magnetic_order": "antiferromagnetic"}, "notes_on_the_results": {"notes": ["The remaining notes are on the crystal's structure and ground state.", "Without a U, the gap in r²SCAN of a compound with moments on an open d shell can be several times too narrow."]}, "run_times": {"this_property": ["Our DFT code, r²SCAN single point with Bader charges (32 atoms, 60 k-points, spin-polarised): 43 s on 16 vCPUs (AMD EPYC)."]}}